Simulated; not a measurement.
{"formula": "BeSe", "space_group": "F-43m", "property": "infrared spectrum", "method": {"name": "r²SCAN, from the harmonic vibrations at Γ and the Born charges", "program": "dft", "known_error": "In our tests of r²SCAN on 200 measured infrared and Raman lines of 41 crystals, half of the frequencies were within 1.6% and nine in ten within 7%, soft ones worst, but no intensity was compared with a measurement."}, "notes": ["By symmetry, the optical modes are T2, seen in both Raman and infrared spectra.", "The lines are at their harmonic, transverse frequencies. Stability away from Γ wasn't calculated. Intensities are areas, averaged over directions and for a mole of the formula as it's written. A relative one has the largest as 100. Only the main shares of the kinetic energy are given.", "The remaining notes are on the crystal's structure and ground state.", "The gap in r²SCAN is typically 20 to 30% too narrow, by our tests."], "values": {"infrared_active_lines": 1, "strongest_line_cm-1": 496, "its_intensity_km_per_mol": 957, "total_intensity_km_per_mol": 957, "highest_polar_longitudinal_frequency_cm-1": 574, "lines": [{"frequency_cm-1": 496, "symmetry": "T2", "relative_intensity": 100, "raman_active": true, "kinetic_energy": "Be 90%"}]}, "structure": {"cell": {"a": 5.163}, "sites": [["Be", "4a", 0, 0, 0], ["Se", "4c", 0.25, 0.25, 0.25]], "relaxed_in": "r²SCAN", "starting_structure": "a calculated one from the Materials Project"}, "measured": ["The measured highest Raman-active phonon that isn't an LO mode is 501 cm⁻¹, by Raman spectroscopy, on a film (Pages et al., Applied Physics Letters, 2000).", "A measured frequency includes anharmonicity, which a harmonic one leaves out, and a mode that the measurement doesn't see can lie higher."], "ground_state": {"method": "r²SCAN", "program": "dft", "energy_above_hull_meV_per_atom": 0, "magnetic_order": "none"}, "notes_on_the_results": {"notes": ["The Born charges, as means over directions and each element's atoms, are 1.63 for Be and −1.63 for Se. A flat surface's strongest phonon polariton, at which the permittivity is −1, lies at 563 cm⁻¹."]}, "run_times": {"this_property": ["r²SCAN DFPT Γ-point phonons, permittivity and Born charges with their ground state (2 atoms, 7×7×7 k-mesh, 8×8×8 k-mesh for the field's response in a reduced basis): 15 s on 4 vCPUs (AMD EPYC)."]}}